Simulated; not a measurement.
{"formula": "ZrIrPtCu", "space_group": "Pmmm", "property": "relaxed structure and formation energy", "method": {"name": "r²SCAN", "program": "our DFT code", "known_error": "On alloys and other crystals with few anions or none in our tests, it missed measured formation enthalpies by 0.05 eV per atom and volumes by 1.5% on average. Its competing phases and elements may have used any of our builds. Put on one zero, their energies agreed within 0.13 meV per atom in nine of ten, but about one magnetic run in fifty ended in another state."}, "notes": ["A learned potential took the relaxation's first steps, and DFT finished it. No distortion of lower symmetry was looked for, except any that an order of spins or orbitals brings, so the crystal may be unstable against one.", "The values with spin–orbit coupling rest on a further run, with no atom moved. All the others leave it out. In our tests on six compounds, our DFT code and VASP differed by 0.01 eV per atom on average in the coupling's effect on the formation energy.", "The hull is built from a list of measured and predicted phases of these elements, in the same method. Most of those were relaxed by a learned potential and then loosely by DFT, which in a few left the potential's cell as it was.", "In our tests the cohesive energies of 22 transition metals missed by 0.4 eV per atom on average, and a compound carries its elements' errors in proportion.", "The states at the Fermi level are averaged over about 0.1 eV.", "The formation energy is relative to ω-Zr (lower in r²SCAN than its usual form), fcc Ir, fcc Pt and fcc Cu.", "Our list of phases has no other structure of this formula, so none was compared."], "values": {"formation_energy_eV_per_atom": -0.75, "energy_above_hull_meV_per_atom": 27, "cohesive_energy_eV_per_atom": 6.35, "band_gap_eV": 0.0, "states_at_fermi_level_per_eV_per_atom": 0.21, "unenhanced_sommerfeld_coefficient_mJ_per_K2_per_mol_of_atoms": 0.5, "density_g_per_cm3": 14.7, "volume_Å3_per_atom": 15.3, "magnetic_order": "none", "formation_energy_with_spin_orbit_eV_per_atom": -0.733, "band_gap_with_spin_orbit_eV": 0.0, "states_at_fermi_level_with_spin_orbit_per_eV_per_atom": 0.21, "dimensions_of_bonding": 3, "is_polar": false, "nearest_neighbours_Å": {"Pt–Cu": 2.73, "Zr–Ir": 2.73}, "neighbours": {"Zr": "4 Ir at 2.73 Å, 4 Pt at 2.78 Å and 4 Cu at 2.86 Å [cuboctahedron]", "Ir": "4 Zr at 2.73 Å, 4 Cu at 2.78 Å and 4 Pt at 2.86 Å [cuboctahedron]", "Pt": "4 Cu at 2.73 Å, 4 Zr at 2.78 Å and 4 Ir at 2.86 Å [cuboctahedron]", "Cu": "4 Pt at 2.73 Å, 4 Ir at 2.78 Å and 4 Zr at 2.86 Å [cuboctahedron]"}, "shortest_distances_of_other_pairs_Å": {"Zr–Zr": 3.74, "Ir–Ir": 3.74, "Pt–Pt": 3.74, "Cu–Cu": 3.74}, "lowest_mixture_of_other_formulas": [{"formula": "ZrPt2Cu", "space_group": "Pmmn", "share_of_atoms": 0.429, "formation_energy_eV_per_atom": -0.899, "structure_is_from": "Alexandria"}, {"formula": "ZrPtCu4", "space_group": "F-43m", "share_of_atoms": 0.214, "formation_energy_eV_per_atom": -0.433, "structure_is_from": "Alexandria"}, {"formula": "ZrIr2", "space_group": "I4_1/amd", "share_of_atoms": 0.214, "formation_energy_eV_per_atom": -0.863, "structure_is_from": "Alexandria"}, {"formula": "ZrIr3", "space_group": "Pm-3m", "share_of_atoms": 0.143, "formation_energy_eV_per_atom": -0.802, "structure_is_from": "the Materials Project"}], "energy_above_that_mixture_meV_per_atom": 27}, "structure": {"cell": {"a": 3.737, "b": 3.974, "c": 4.122}, "sites": [["Zr", "1a", 0, 0, 0], ["Ir", "1f", 0.5, 0.5, 0], ["Pt", "1d", 0.5, 0, 0.5], ["Cu", "1g", 0, 0.5, 0.5]], "relaxed_in": "r²SCAN", "before_relaxation": {"source": "a calculated one from the Alexandria database", "space_group": "Pmmm", "cell": {"a": 3.79, "b": 3.996, "c": 4.154}, "sites": [["Zr", "1a", 0, 0, 0], ["Ir", "1f", 0.5, 0.5, 0], ["Pt", "1d", 0.5, 0, 0.5], ["Cu", "1g", 0, 0.5, 0.5]]}}, "notes_on_the_results": {"notes": ["No lower state came from starting with parallel spins.", "Its electrons could fill whole bands, but these overlap the next by at least 1.60 eV."]}, "run_times": {"relaxation_and_ground_state": ["The learned potential PET-MAD, first guess at the structure, which DFT may not use (4 atoms): 11 s on 4 vCPUs (Intel Xeon).", "Our DFT code, r²SCAN single point, 4 runs (4 atoms): from 7 s (150 k-points, spin-polarised) to 11 s (504 k-points, spin-polarised, light settings) on 4 vCPUs (AMD EPYC), summing to 36 s.", "Our DFT code, r²SCAN relaxation (4 atoms, 640 k-points, 5 steps): 13 s on 4 vCPUs (AMD EPYC).", "Our DFT code, r²SCAN relaxation (4 atoms, 3,432 k-points, 5 steps): 16 s on 16 vCPUs (AMD EPYC).", "Our DFT code, r²SCAN single point with band energies (4 atoms, 686 k-points, bands at 560 k-points): 16 s on 4 vCPUs (AMD EPYC).", "Our DFT code, r²SCAN single point with density of states (4 atoms, 2,304 k-points): 13 s on 4 vCPUs (AMD EPYC).", "Our DFT code, r²SCAN+SOC single point with density of states (4 atoms, 2,304 k-points): 22 s on 16 vCPUs (AMD EPYC).", "Together these used 16 vCPU-minutes."]}}